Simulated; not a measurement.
{"formula": "Sr2CaSnN", "space_group": "P4/mmm", "property": "orbital make-up of the electronic states", "method": {"name": "r²SCAN+rVV10, with Löwdin's projections of the states", "program": "our DFT code", "known_error": "In our tests on 61 crystals, our DFT code and VASP agreed within 0.05 eV on a centre and 1 point on a share nine times in ten, but another choice of orbitals often changes a share by 10 to 60% of itself, and typically moves a centre by 0.1 eV, or by 0.3 for an early metal's d and 0.7 for a metal's p."}, "notes": ["Our DFT code projects the states on free atoms' orbitals, made orthogonal by Löwdin's method, and our own script averages over energy, so counts and shares are approximate.", "A shell's centre is the mean energy of the middle 80% of its filled states, over all its element's atoms, and its marks are the means around their 10% and 90% points. Its count includes its share of the bonds, so a formally empty shell has one too.", "What a shell has below the lowest energy that is counted, as in the 2s bands of N, O and F, is left out, so its count can be short.", "Energies are from the Fermi level, and states are counted down to −12 eV, or −17 for Sn 5s. A shell may have gaps between its marks, so its centre is a mean and needn't be a level. Weight in a distant band can pull a mark far out, and the centre too.", "Densities of states are of both spins, and are converged to about 5%, except beside narrow peaks and in dips. Those at the Fermi level are averaged over about 0.1 eV, so beside a steep edge they take in its tail.", "The rest of the states lies in shells that aren't named, such as most elements' outer s, or in no orbital, as between the atoms. Most metals' empty p shells aren't projected on, so their neighbours' counts and shares take in part of that weight.", "The empty d shells of Sr and Ca are projected on for the shares, and not for the counts.", "The d shells of Sr and Ca are wide enough to take in part of the neighbours' states, so their weight at the Fermi level can be too high.", "These states are calculated without spin–orbit coupling, which would split Sn 5p."], "structure": {"cell": {"a": 5.26, "c": 4.806}, "sites": [["Sr", "2e", 0, 0.5, 0.5], ["Ca", "1a", 0, 0, 0], ["Sn", "1c", 0.5, 0.5, 0], ["N", "1b", 0, 0, 0.5]], "relaxed_in": "r²SCAN+rVV10", "starting_structure": "a calculated one from the Alexandria database"}, "values": {"filled_shells": {"Sn 5s": {"electrons_per_atom": 1.7, "centre_eV": -6.29, "lower_mark_eV": -6.6, "upper_mark_eV": -5.6}, "Sn 5p": {"electrons_per_atom": 4.0, "centre_eV": -0.72, "lower_mark_eV": -1.8, "upper_mark_eV": -0.2}, "N 2p": {"electrons_per_atom": 4.8, "centre_eV": -0.99, "lower_mark_eV": -1.9, "upper_mark_eV": -0.4}}, "states_at_the_fermi_level_per_eV_per_atom": 0.57, "mean_states_per_eV_per_atom_in_ranges_from_the_fermi_level": {"−1.5 to 0 eV": 1.06, "−0.3 to 0 eV": 0.79, "0 to 0.3 eV": 0.43, "0 to 1.5 eV": 0.14}, "shares_at_the_fermi_level_percent": {"Sn 5p": 49, "Sr 4d": 27, "N 2p": 14, "Ca 3d": 8, "the rest": 3}, "states_at_the_fermi_level_per_eV_per_atom_of_its_element": {"Sr 4d": 0.38, "Ca 3d": 0.21, "Sn 5s": 0.008, "Sn 5p": 1.39, "N 2p": 0.4}}, "ground_state": {"method": "r²SCAN+rVV10", "program": "our DFT code", "energy_above_hull_meV_per_atom": 28, "magnetic_order": "none"}, "notes_on_the_results": {"notes": ["Within 1.5 eV of the Fermi level the density of states, per eV and atom and averaged over about 0.1 eV, is highest (2.36) at −0.50 eV. It stays above half of that from −0.78 to −0.28 eV. Within 1.5 eV of the Fermi level it is lowest (0.003) at +1.15 eV."]}, "run_times": {"this_property": ["Our DFT code, r²SCAN+rVV10 single point with density of states, 2 runs (5 atoms, 392 k-points, 2,366-point k-mesh for the density of states): 10 to 11 s each on 16 vCPUs (AMD EPYC).", "Of these, the runs added for the analysis of the shells (methods run: r²SCAN+rVV10) used 2.9 vCPU-minutes.", "Of these, the runs added for the analysis of the Fermi level (methods run: r²SCAN+rVV10) used 2.7 vCPU-minutes.", "A calculation may also rest on runs that weren't added for it."]}}